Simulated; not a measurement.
{"title": "The resistivity that dilute H adds to VSi2", "method": "Plane-wave PAW DFT in our DFT code, at 570 eV with a Fermi–Dirac smearing of 0.1 eV. In a small cell of 72 sites, r²SCAN relaxed each defect from one or more shaken starts with no symmetry, and the lowest end was searched for lower electronic and magnetic states in each functional but LAK, which is run without spin, and only where r²SCAN finds no moment. A moment that gains under 0.01 eV is dropped. That form, and up to two within 0.2 eV of it, were then relaxed with their symmetry held in a large cell of 243 sites at the crystal's own lattice, which chose between them. The resistivity is that of a lone defect in the infinite metal, to all orders in the large cell's self-consistent potential (on 4×4×4 k-points), and is averaged over its equivalent sites and orientations. One at.% is one defect for each 100 of the crystal's atoms. At the Si site, a separate search in that small cell began with the guest in holes beside the empty site, or in the place of an unlike neighbour that had moved onto it. A few of its lowest new ends were further starts, and were ranked in the large cell too. One is taken if it's lower by about 0.02 eV or more. PBEsol, RPBE and LAK take the same structure, scaled to their own volume of the crystal. It's the cold, dilute limit, with no phonons, clusters or Kondo effect, and with no spin–orbit coupling unless that is named.", "our tests": "In our r²SCAN tests on about ten symmetric defects in six good metals, a denser mesh or a smearing of 0.04 eV changed the resistivity by at most 2%, and a cell of half the size by at most 4% (or 5% for one very weak scatterer). On 28 impurities' places, about twice as many fresh starts of the same kinds found nothing lower by more than about 0.01 eV, but other kinds of start often did. The functionals' spread is no bound on the error. Every guest between the sites also had a separate search, which began with it in a host atom's place. That found a lower form for about one in twelve, all in compounds, and their records give that form or tell of it. About half of all the guests between the sites also had a wider search in VASP, which led to a form lower than ours for about 4% of them, so some of the rest probably have one too. Where H, B, C, N, O, F, P, S, Cl or Ar stands for a host atom, it was also searched from farther off that site. That found a lower form or pair at about one site in five, as their records say. Other guests had that search only in a few roomy hosts. About 600 of the searched sites also had a wider search in VASP, which led to a still lower form or pair at about 4% of them, so some of the rest probably have one too.", "lab check": "This method passed its lab check on elemental metals. The main method differed from the measured residual resistivities of 67 solutes and vacancies, in 12 elemental metals, by 30% on average, where our limit for passing is 35%. The 6 vacancies were off by a factor of 1.6 on average (5 too high), and the 12 solutes in cobalt by a factor of 1.6 on average (11 too low). The worst was a magnetic solute, too low by a factor of 4.9 in r²SCAN, but within a quarter in three other functionals. The main method differed from 6 less certain values, among them Ru's only two, by a factor of 2.3 on average. We found no measurement for Rh, Ir or a compound.", "host": {"formula": "VSi2", "structure": "C40", "space group": "P6_222 (180)", "a, b and c in r²SCAN, Å": [4.529, 4.529, 6.33]}, "defects": [{"defect": "H between the sites", "the added resistivity in the dilute limit, in µΩ·cm per at.%, as a mean over directions": {"r²SCAN": 5.18, "PBEsol": 4.67, "RPBE": 4.75, "LAK": 5.13}, "the methods' range, as % of their mean": 10, "that resistivity along each axis, in r²SCAN": {"a": 6.83, "c": 1.9}, "that resistivity from the small cell, in r²SCAN": {"relaxed": 4.8}, "the relaxed defect, in r²SCAN": {"nearest atoms' distances from it, Å (and those of their sites in the perfect crystal)": ["2 V at 1.76 (1.76)", "2 Si at 1.79 (1.64)"], "largest move of a host atom, Å": 0.15, "swelling of the crystal at a fixed number of sites, Å³, from the stress": 2.8, "Bader charge, e": -0.69, "host atoms' median Bader charges, e": {"V": 0.88, "Si": -0.44}}, "search": {"starts": 7, "of which ended in this form": 4, "next lowest ends, in r²SCAN": [{"eV higher, in the small cell": 0.22, "nearest atoms": {"V": 2, "Si": 2}, "shortest distance, Å": 1.73}, {"eV higher, in the small cell": 0.34, "nearest atoms": {"Si": 2, "V": 1}, "shortest distance, Å": 1.64}]}, "doubts": ["Some of these results are doubtful; see the notes after them."], "notes_on_the_results": {"doubts": ["Defects add very much in this crystal, as they do in semimetals. The value is only the slope at vanishing concentration, with the pure, cold crystal's Fermi level. A whole at.% would shift and blur the bands, and may add far less, as it may at room temperature."]}}, {"defect": "H bound to a vacancy on the V site", "the added resistivity in the dilute limit, in µΩ·cm per at.%, as a mean over directions": {"r²SCAN": 68.0, "PBEsol": 60.6, "RPBE": 63.5, "LAK": 72.5}, "the methods' range, as % of their mean": 18, "that resistivity along each axis, in r²SCAN": {"a": 86.5, "c": 31.1}, "that resistivity from the small cell, in r²SCAN": {"relaxed": 68.1, "with the host's atoms left on their sites": 66.8}, "the relaxed defect, in r²SCAN": {"nearest atoms' distances from it, Å (and those of their sites in the perfect crystal)": ["1 V at 1.72 (1.75)", "1 Si at 1.78 (1.74)", "1 Si at 1.85 (1.74)"], "largest move of a host atom, Å": 0.11, "distance from the site's middle, Å": 1.55, "swelling of the crystal at a fixed number of sites, Å³, from the stress": 0.1, "Bader charge, e": -0.56, "host atoms' median Bader charges, e": {"V": 0.88, "Si": -0.44}}, "search": {"starts": 7, "of which ended in this form": 4, "next lowest ends, in r²SCAN": [{"eV higher, in the small cell": 0.21, "nearest atoms": {"Si": 2}, "shortest distance, Å": 1.67}, {"eV higher, in the small cell": 2.24, "nearest atoms": {"Si": 1}, "shortest distance, Å": 1.54}]}, "doubts": ["Some of these results are doubtful; see the notes after them."], "notes_on_the_results": {"doubts": ["Defects add very much in this crystal, as they do in semimetals. The value is only the slope at vanishing concentration, with the pure, cold crystal's Fermi level. A whole at.% would shift and blur the bands, and may add far less, as it may at room temperature."]}}, {"defect": "H bound to a vacancy on the Si site", "the added resistivity in the dilute limit, in µΩ·cm per at.%, as a mean over directions": {"r²SCAN": 40.1, "PBEsol": 34.4, "RPBE": 35.9, "LAK": 45.3}, "the methods' range, as % of their mean": 28, "that resistivity along each axis, in r²SCAN": {"a": 47.8, "c": 24.8}, "that resistivity from the small cell, in r²SCAN": {"relaxed": 39.7, "with the host's atoms left on their sites": 45.4}, "the relaxed defect, in r²SCAN": {"nearest atoms' distances from it, Å (and those of their sites in the perfect crystal)": ["1 V at 1.83 (1.82)", "1 V at 1.84 (1.85)", "1 Si at 1.96 (1.99)"], "largest move of a host atom, Å": 0.16, "distance from the site's middle, Å": 1.06, "swelling of the crystal at a fixed number of sites, Å³, from the stress": -1.8, "Bader charge, e": -0.41, "host atoms' median Bader charges, e": {"V": 0.88, "Si": -0.44}}, "search": {"starts": 12, "of which ended in this form": 1, "next lowest ends, in r²SCAN": [{"eV higher, in the large cell": 0.04, "nearest atoms": {"V": 1, "Si": 1}, "shortest distance, Å": 1.71}, {"eV higher, in the large cell": 0.05, "nearest atoms": {"V": 2, "Si": 1}, "shortest distance, Å": 1.81}, {"eV higher, in the large cell": 0.08, "nearest atoms": {"Si": 1, "V": 1}, "shortest distance, Å": 1.71}]}, "doubts": ["Some of these results are doubtful; see the notes after them."], "notes_on_the_results": {"doubts": ["Defects add very much in this crystal, as they do in semimetals. The value is only the slope at vanishing concentration, with the pure, cold crystal's Fermi level. A whole at.% would shift and blur the bands, and may add far less, as it may at room temperature."]}}], "where it sits": {"about": "Each place's energy over the lowest one's, in eV, with any host atom that it replaces returned to the crystal. Vibrations are left out, and this doesn't say how much dissolves. The energies depend on the host's chemical potentials, and are given at the two outer bounds, where one of its own point defects costs nothing. A compound that forms a second phase first can stop an eV or more short of either. A functional is left out if those defects lack it, or if in it they would form by themselves. A place that is lowest at both bounds is lowest at any composition, and otherwise these don't settle it.", "at the bound that is rich in V": {"between the sites": {"r²SCAN": 0.0, "PBEsol": 0.0, "RPBE": 0.0}, "bound to a vacancy on the V site": {"r²SCAN": 3.05, "PBEsol": 3.1, "RPBE": 2.8}, "bound to a vacancy on the Si site": {"r²SCAN": 0.49, "PBEsol": 0.54, "RPBE": 0.39}}, "at the bound that is rich in Si": {"between the sites": {"r²SCAN": 0.46, "PBEsol": 0.45, "RPBE": 0.44}, "bound to a vacancy on the V site": {"r²SCAN": 0.0, "PBEsol": 0.0, "RPBE": 0.0}, "bound to a vacancy on the Si site": {"r²SCAN": 2.71, "PBEsol": 2.76, "RPBE": 2.46}}, "halfway between those": {"between the sites": {"r²SCAN": 0.0, "PBEsol": 0.0, "RPBE": 0.0}, "bound to a vacancy on the V site": {"r²SCAN": 1.29, "PBEsol": 1.32, "RPBE": 1.18}, "bound to a vacancy on the Si site": {"r²SCAN": 1.37, "PBEsol": 1.42, "RPBE": 1.2}}}, "series": ["The resistivity of H between the sites in conductors for wiring (those whose own defects typically add over 60 µΩ·cm per at.%)", "The resistivity of foreign atoms between the sites of VSi2", "The resistivity of H in place of an atom in conductors for wiring (those whose own defects typically add over 60 µΩ·cm per at.%)", "The resistivity of foreign atoms on the V site of VSi2", "The resistivity of foreign atoms on the Si site of VSi2"], "structures, in r²SCAN": {"crystal": {"primitive vectors, Å": [[4.5288, 0.0, 0.0], [-2.2644, 3.9221, 0.0], [0.0, 0.0, 6.3297]], "atoms, Å": ["V -1.1322 1.961 1.0549", "V 1.1322 1.961 5.2747", "V 2.2644 0 3.1648", "Si 2.2644 2.6445 3.1648", "Si -1.158 3.2833 5.2747", "Si 1.158 3.2833 1.0549", "Si 0 1.2775 3.1648", "Si 3.4224 0.6388 5.2747", "Si 1.1064 0.6388 1.0549"], "supercell, in primitive vectors": [[3, 0, 0], [0, 3, 0], [0, 0, 3]]}, "H between the sites": {"place in the crystal, Å": [-0.151, 2.527, 4.22], "nearest atoms, from there": ["H 0 0 0", "V 1.29 -0.577 1.042", "V 0.145 1.405 -1.042", "Si -1.117 0.833 1.12", "Si 0.164 -1.384 -1.12", "Si -2.139 0.121 -1.071", "Si -0.965 -1.913 1.071", "Si 2.441 0.12 -1.066", "Si 1.325 2.054 1.066", "V -0.977 -0.57 -3.162", "V -0.983 -0.561 3.162", "V -3.242 -0.561 1.054", "V -2.107 -2.528 -1.054", "Si 1.308 0.753 -3.162", "Si 1.306 0.756 3.162", "Si -2.12 2.677 -1.056", "Si 1.258 -3.174 1.056", "V 2.413 -2.531 -1.06", "V -0.985 3.355 1.06", "Si 3.527 0.757 1.056", "Si 2.419 2.676 -1.056", "Si 1.255 -1.889 3.164", "Si -1.008 2.031 -3.164", "Si 1.287 -1.895 -3.2", "Si -0.998 2.063 3.2", "Si -3.265 2.062 1.053", "Si 0.153 -3.858 -1.053"]}, "H bound to a vacancy on the V site": {"place in the crystal, Å": [-1.132, 1.961, 1.055], "nearest atoms, from there": ["H -1.06 -0.577 -0.976", "Si -1.084 0.608 2.05", "Si 1.078 -0.602 2.057", "Si 0.044 1.272 -2.092", "Si 0.076 -1.296 -2.14", "Si -0.025 2.582 0.022", "Si 2.23 -1.313 -0.025", "Si 0.031 -2.617 0.035", "Si 2.269 1.308 0.002", "Si -2.255 1.338 -0.005", "Si -2.382 -1.368 0.043", "V -2.247 -0.029 -2.092", "V -1.145 -1.964 2.12", "V 2.267 -0.001 -2.132", "V 1.139 1.968 2.128", "Si -2.23 2.589 -2.116", "Si -1.13 3.231 2.119", "Si 1.13 -3.235 2.121", "Si 3.383 0.686 2.105", "Si 2.294 2.59 -2.107", "Si 2.271 -2.613 -2.116", "Si -3.401 -0.668 2.13", "Si -2.307 -2.619 -2.121", "Si 0.033 -1.314 4.212", "Si -1.121 0.689 -4.211", "Si -0.039 1.315 4.213", "V -0.006 -3.895 -2.098"]}, "H bound to a vacancy on the Si site": {"place of the site that lost its atom, Å": [2.264, 2.645, 3.165], "nearest atoms, from there": ["H -0.967 0.08 0.433", "Si 1.062 0.594 2.009", "Si -1.046 0.607 -2.026", "Si 0.006 2.482 -0.004", "Si 2.134 -1.274 -0.001", "V -1.162 -0.657 2.111", "V 1.159 -0.677 -2.168", "Si -2.207 -1.37 -0.005", "V -2.289 1.277 0.017", "V 2.318 1.305 -0.006", "V -0.002 -2.729 0", "Si 1.101 1.879 -2.078", "Si -1.108 1.921 2.104", "Si -1.107 -1.955 -2.087", "Si 1.118 -1.975 2.086", "V 1.131 3.243 2.097", "V -1.127 3.246 -2.101", "V -3.384 -0.684 -2.098", "V 3.393 -0.685 2.106", "Si -1.166 -3.282 2.112", "Si 1.166 -3.28 -2.115", "Si 3.435 0.642 -2.116", "Si -3.437 0.643 2.123", "Si -1.109 0.64 4.217", "V 1.129 -0.683 4.217", "Si 1.107 0.644 -4.23"]}}, "run_times": ["r²SCAN relaxation of the perfect crystal in our DFT code (9 atoms): 11 s on 8 vCPUs (AMD EPYC).", "r²SCAN relaxations from several starts, without symmetry, in our DFT code, 4 runs (72 to 73 atoms): 309 to 2,412 s each on 16 vCPUs (AMD EPYC, AMD EPYC 9755, AMD EPYC 9R45, Intel Xeon 6975P-C).", "r²SCAN search for lower electronic states in our DFT code, 3 runs (72 to 73 atoms): 362 to 456 s each on 16 vCPUs (AMD EPYC, Intel Xeon).", "PBEsol stresses of the perfect crystal, for its volume, in our DFT code (9 atoms): 23 s on 8 vCPUs (AMD EPYC).", "PBEsol search for lower electronic states in our DFT code, 3 runs (72 to 73 atoms): 228 to 390 s each on 16 vCPUs (AMD EPYC, AMD EPYC 9755, Intel Xeon).", "RPBE stresses of the perfect crystal, for its volume, in our DFT code (9 atoms): 23 s on 8 vCPUs (AMD EPYC).", "RPBE search for lower electronic states in our DFT code, 3 runs (72 to 73 atoms): 248 to 626 s each on 16 vCPUs (AMD EPYC, Intel Xeon 6975P-C, Intel Xeon Platinum 8375C).", "r²SCAN relaxation in our DFT code (244 atoms): 684 s on 16 vCPUs (Intel Xeon 6975P-C).", "r²SCAN residual resistivity in our DFT code, in which at least one calculation stopped for want of memory, 3 runs: 99 to 235 s each on 16 vCPUs (AMD EPYC, Intel Xeon, Intel Xeon Platinum 8488C).", "r²SCAN residual resistivity in our DFT code, 3 runs (243 to 244 atoms): 50 to 69 s each on one H100.", "PBEsol residual resistivity in our DFT code, in which at least one calculation stopped for want of memory, 3 runs: 123 to 145 s each on 16 vCPUs (AMD EPYC, Intel Xeon, Intel Xeon 6975P-C).", "PBEsol residual resistivity in our DFT code, 3 runs (243 to 244 atoms): 41 to 53 s each on one H100.", "RPBE residual resistivity in our DFT code, in which at least one calculation stopped for want of memory, 3 runs: 120 to 210 s each on 16 vCPUs (AMD EPYC 9755, Intel Xeon).", "RPBE residual resistivity in our DFT code, 3 runs (243 to 244 atoms): 45 to 62 s each on one H100.", "LAK stresses of the perfect crystal, for its volume, in our DFT code (9 atoms): 27 s on 8 vCPUs (AMD EPYC).", "LAK residual resistivity in our DFT code, in which at least one calculation stopped for want of memory, 3 runs: 95 to 168 s each on 16 vCPUs (AMD EPYC, Intel Xeon Platinum 8488C).", "LAK residual resistivity in our DFT code, 3 runs (243 to 244 atoms): 55 to 66 s each on one H100.", "r²SCAN residual resistivity in our DFT code, 5 runs (72 to 73 atoms): 287 to 377 s each on 16 vCPUs (AMD EPYC, Intel Xeon 6975P-C).", "r²SCAN single point on the perfect supercell in our DFT code, 2 runs (72 to 243 atoms): 14 to 76 s each on 16 vCPUs (AMD EPYC).", "PBEsol single point on the perfect supercell in our DFT code (243 atoms): 58 s on 16 vCPUs (AMD EPYC).", "RPBE single point on the perfect supercell in our DFT code (243 atoms): 62 s on 16 vCPUs (AMD EPYC).", "r²SCAN stresses of the perfect crystal, for its volume, in our DFT code (9 atoms): 35 s on 8 vCPUs (AMD EPYC).", "r²SCAN relaxation in our DFT code, in which at least one calculation stopped for want of memory, 5 runs: 321 to 474 s each on 16 vCPUs (AMD EPYC, Intel Xeon 6975P-C).", "r²SCAN relaxation in our DFT code, 5 runs (243 atoms): 30 to 32 s each on one H100."]}